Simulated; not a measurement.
{"formula": "TaPt3", "space_group": "P2_1/m", "property": "the formation energy and the cohesive energy", "method": {"name": "the RPA on formation and cohesion, starting from the crystal as relaxed in r²SCAN", "program": "VASP 6.6.1", "as_run": ["VASP calculated the energy by the RPA, with exact exchange, on r²SCAN's orbitals, for the structure that r²SCAN relaxed, and moved no atom."], "by_quantity": ["formation energy, cohesive energy: RPA"], "in_general": "Exact exchange plus correlation in the random-phase approximation (RPA), on r²SCAN's orbitals, for the relaxed crystal, its elements and most free atoms, without vibrations. It takes metals and magnets. In our tests it missed 41 measured formation enthalpies by 0.05 eV per atom on average, and r²SCAN by 0.07. Twelve light insulators' cohesive energies were 0.1 to 0.4 eV per atom below the measurements in Goldzak et al. (2022). VASP gives the exchange and correlation energies. In a second check, our DFT code repeats them for the crystal and most elements, but no free atom. Our own scripts combine and extrapolate runs with several cutoffs, k-meshes, boxes and frozen cores.", "caveats": ["The error is judged from the changes with the k-mesh and from tests against a second program. The cohesive energy's error also has an allowance for the free atoms, which is largest, and partly a guess, for an open d shell. Both errors leave out the RPA's own error.", "The RPA's orbitals, r²SCAN's and not PBEsol's, were chosen here partly because they matched measured energies and volumes slightly better, in tests that may have included this crystal."]}, "notes": ["VASP calculated the energy by the RPA, with exact exchange, on r²SCAN's orbitals, for the structure that r²SCAN relaxed, and moved no atom.", "The error is judged from the changes with the k-mesh and from tests against a second program. The cohesive energy's error also has an allowance for the free atoms, which is largest, and partly a guess, for an open d shell. Both errors leave out the RPA's own error. The calculations went as far as 24 k-points for TaPt₃, with reduced cutoffs on the finest mesh."], "structure": {"cell": {"a": 4.893, "b": 5.564, "c": 9.324, "beta": 100.59}, "sites": [["Ta", "2e", 0.1213, 0.25, 0.3777], ["Ta", "2e", 0.2873, 0.25, 0.8727], ["Pt", "2e", 0.7077, 0.25, 0.1283], ["Pt", "2e", 0.8925, 0.25, 0.6243], ["Pt", "4f", 0.2088, 0.0014, 0.1227], ["Pt", "4f", 0.38, -0.0013, 0.6258]], "relaxed_in": "r²SCAN", "starting_structure": "a measured one from the Crystallography Open Database"}, "values": {"formation_energy_by_the_RPA_in_eV_per_atom": -0.76, "cohesive_energy_by_the_RPA_in_eV_per_atom": 6.96}, "notes_on_the_results": {"notes": ["Formation energy by the RPA: −0.76 ± 0.03 eV per atom, from bcc Ta (space group Im-3m) and fcc Pt (space group Fm-3m), whose energies were found beforehand. Solid Ta and Pt are as r²SCAN+rVV10 relaxed them.", "r²SCAN itself gives a formation energy of −0.769 eV per atom.", "Cohesive energy by the RPA: 6.96 ± 0.21 eV per atom, from free atoms, without zero-point motion. For comparison, it gives 8.1 ± 0.3 for bcc Ta and 5.6 ± 0.3 for fcc Pt, in eV per atom.", "r²SCAN itself gives a cohesive energy of 7.02 eV per atom. On the same structure as the RPA, exact exchange alone gives 2.2 eV per atom. All of these leave out spin–orbit coupling, which lowers a free atom of Ta or Pt, whose shell is open. That alone would make a measured cohesive energy lower, by up to about 0.51 eV per atom."], "on_the_method": {"uncertainty_of_the_calculation": {"formation energy": "0.03 eV per atom", "cohesive energy": "0.21 eV per atom"}}}, "run_times": {"this_calculation": ["Choice of k-meshes: 1 s on 4 vCPUs (Intel Xeon).", "VASP, r²SCAN ground state (16 atoms, 864 k-points): 21 min on 16 vCPUs (Intel Xeon).", "VASP, RPA@r²SCAN total energy with its ground state (16 atoms, 4 k-points, 400 eV cutoff, all bands, 267 eV response cutoff): 1.8 h on 32 vCPUs (AMD EPYC).", "VASP, RPA@r²SCAN total energy at reduced cutoffs with its ground state, 3 runs (16 atoms, 320 eV cutoff, bands to 220 eV, 150 eV response cutoff): from 7.3 min (4 k-points) to 2.8 h (24 k-points) on 32 vCPUs, summing to 3.9 h.", "Together these used 188 vCPU-hours."]}}